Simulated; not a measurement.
{"formula": "Co21In2B6", "space_group": "Fm-3m", "property": "electric field gradients and quadrupole couplings", "method": {"name": "r²SCAN", "program": "dft", "known_error": "In our tests on 74 crystals, none a known magnet or with a U, 83 quadrupole couplings lay typically 10% from the measured ones, but small ones can be far off, and in four salts with nearly degenerate d orbitals Fe's Mössbauer splittings were mostly 1.6 to 3 times too large."}, "notes": ["The gradients are for atoms at rest. Vzz is the tensor's principal value of largest size. A coupling is the size of eQVzz/h, for the isotope's tabulated quadrupole moment Q (Stone, IAEA, INDC(NDS)-0833, 2021). A site's number counts its element's sites in the structure's order.", "Spin–orbit coupling is left out, which can move the gradients at and beside In. In our tests it moved some heavy elements' by next to nothing, and Bi's in Bi₂Se₃ by over half.", "The gradients are those of the magnetic state, whose order, uneven filling of the orbitals or slight distortion can give a site a gradient or an asymmetry that the structure's symmetry forbids. Where it makes a site's atoms differ, the largest is given. An NQR line leaves out the hyperfine field of that order, which would split it.", "The remaining notes are on the crystal's structure and ground state.", "r²SCAN puts the magnetic metals Cr, Fe and Co too low in energy beside many of their compounds, so one that has been made can seem unstable, most of all where that element is among its competing phases.", "r²SCAN can give a metal moments that are too large, or that the real one lacks, and can choose the wrong order."], "caution": "Some of these results are doubtful; see the notes after them.", "values": {"sites": {"Co1": {"Vzz_1e21_V_per_m2": 0.0}, "Co2": {"Vzz_1e21_V_per_m2": -3.02, "asymmetry": 0.0, "isotope": "59Co", "quadrupole_coupling_size_MHz": 30.6, "highest_NQR_line_MHz": 6.56}, "Co3": {"Vzz_1e21_V_per_m2": 5.47, "asymmetry": 0.8, "isotope": "59Co", "quadrupole_coupling_size_MHz": 55.6, "highest_NQR_line_MHz": 11.1}, "In": {"Vzz_1e21_V_per_m2": 0.0}, "B": {"Vzz_1e21_V_per_m2": 0.33, "asymmetry": 0.0, "Vzz_axis": "along ⟨100⟩", "isotope": "11B", "quadrupole_coupling_size_MHz": 0.319, "highest_NQR_line_MHz": 0.16}}}, "structure": {"cell": {"a": 10.538}, "sites": [["Co", "4a", 0, 0, 0], ["Co", "32f", 0.3877, 0.3877, 0.3877], ["Co", "48h", 0, 0.1707, 0.1707], ["In", "8c", 0.25, 0.25, 0.25], ["B", "24e", 0.2699, 0, 0]], "relaxed_in": "r²SCAN", "starting_structure": "a calculated one from the Materials Project"}, "ground_state": {"method": "r²SCAN", "program": "dft", "energy_above_hull_meV_per_atom": 60, "magnetic_order": "ferromagnetic"}, "notes_on_the_results": {"notes": ["Among the atoms of B, Vzz lies along 3 different directions.", "By Löwdin's projections, B's p orbital along the axis of Vzz holds 0.98 electrons, and the two across it 1.01 each on average. These counts move charge from anions to cations, so they compare only between sites with like neighbours, and to about 0.03 electron. In our tests an imbalance of under 0.2 electron followed the gradient poorly.", "At Co2 and Co3, a coarser mesh of k-points may change the gradient by up to a quarter, or by 0.04 × 10²¹ V/m² where it is small."]}, "run_times": {"this_property": ["r²SCAN single point with electric field gradients, 2 runs (29 atoms, spin-polarised): 54 s (6×6×6 k-mesh) and 61 s (7×7×7 k-mesh) on 16 vCPUs (AMD EPYC).", "r²SCAN single point (29 atoms, 7×7×7 k-mesh, spin-polarised): 65 s on 16 vCPUs (AMD EPYC).", "Together these used 48 vCPU-minutes."]}}